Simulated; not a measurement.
{"formula": "HfRuAl5", "space_group": "P4/mmm", "property": "plasma frequency and Fermi velocity", "method": {"name": "r²SCAN", "program": "The DFT code and BoltzTraP2 26.3.1", "known_error": "In our tests on 28 metals, its plasma frequencies missed the measured ones by 13% in the median and were mostly too high, most of all in the magnets Fe and FeSn, at 1.7 and 2.6 times the measured."}, "notes": ["BoltzTraP2 interpolated the bands from 168 irreducible k-points. The sums over the Fermi surface are at 300 K, without spin–orbit coupling. The plasma frequency is Drude's, unscreened. All electrons are taken to have one mean free path λ, which isn't calculated. Correlations that make electrons heavier are left out."], "structure": {"cell": {"a": 4.165, "c": 6.74}, "sites": [["Hf", "1a", 0, 0, 0], ["Ru", "1b", 0, 0, 0.5], ["Al", "1c", 0.5, 0.5, 0], ["Al", "4i", 0, 0.5, 0.2994]], "relaxed_in": "r²SCAN", "starting_structure": "a calculated one from the Alexandria database"}, "values": {"plasma_frequency_eV": 5.27, "rms_fermi_velocity_1e5_m_per_s": 7.09, "resistivity_times_mean_free_path_1e-16_ohm_m2": 13.1, "lowest_plasma_frequency_eV": 4.93, "highest_plasma_frequency_eV": 5.43, "resistivity_times_mean_free_path_along_best_axis_1e-16_ohm_m2": 12.2, "resistivity_times_mean_free_path_along_worst_axis_1e-16_ohm_m2": 15.6}, "ground_state": {"method": "r²SCAN", "program": "dft", "energy_above_hull_meV_per_atom": 52, "magnetic_order": "none"}, "notes_on_the_results": {"notes": ["The plasma frequency is 5.43 eV in the ab plane and 4.93 along c, with a root mean square of 5.27. On their own k-mesh, these sums have 0.35 states per eV and atom at the Fermi level.", "The resistivity times λ is 12.2 × 10⁻¹⁶ Ω m² in the ab plane and 15.6 along c, with a harmonic mean of 13.1."]}, "run_times": {"this_property": ["r²SCAN single point with band energies, 2 runs (7 atoms, 384 k-points): 11 s (bands at 75 k-points) and 12 s (bands at 168 k-points) on 4 vCPUs (AMD EPYC).", "r²SCAN single point with band energies (7 atoms, 384 k-points, bands at 320 k-points): 7 s on 16 vCPUs (AMD EPYC).", "BoltzTraP2, band interpolation and Boltzmann transport, 2 runs (7 atoms, 4 bands): 6 s (75 irreducible k-points) and 7 s (168 irreducible k-points) on 4 vCPUs (AMD EPYC).", "Together these used 4.3 vCPU-minutes."]}}